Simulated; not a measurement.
{"formula": "BaUO2(PO4)F", "space_group": "P2_1/c", "property": "spin–orbit splittings at the band edges", "method": {"name": "r²SCAN with spin–orbit coupling", "program": "dft", "known_error": "In our tests on 11 semiconductors with no atom heavier than tellurium, r²SCAN's split-off energies were typically 5% under the measured ones (in Carrier and Wei, arXiv:cond-mat/0403409), while its gaps are usually too narrow, and its spin splittings have had only one test against measurement (Sakano et al., arXiv:1205.3005)."}, "notes": ["The bands, and so the gap, were made self-consistent with spin–orbit coupling, with no atom moved.", "The crystal has an inversion, which with time reversal keeps every level twofold, so no band's spins are split.", "Coordinates of k are in the reciprocal axes of the conventional cell.", "The remaining notes are on the crystal's structure and ground state.", "Where empty 5f levels set the gap, that in r²SCAN can be far narrower than a hybrid functional's, and we haven't tested it against measurement.", "With spin–orbit coupling a gap in r²SCAN is usually too narrow, so it needn't be nearer the real one than the gap without."], "caution": "Some of these results are doubtful; see the notes after them.", "structure": {"cell": {"a": 6.679, "b": 8.315, "c": 10.913, "beta": 92.6}, "sites": [["Ba", "4e", 0.1678, 0.2299, 0.4917], ["U", "4e", 0.393, 0.6153, 0.2634], ["P", "4e", 0.0908, 0.5378, 0.7338], ["O", "4e", 0.0464, 0.5371, 0.8686], ["O", "4e", 0.0942, 0.5139, 0.3484], ["O", "4e", 0.1483, 0.7075, 0.6893], ["O", "4e", 0.2607, 0.0829, 0.208], ["O", "4e", 0.3867, 0.5264, 0.1139], ["O", "4e", 0.4225, 0.706, 0.4116], ["F", "4e", 0.4424, 0.1586, 0.8225]], "relaxed_in": "r²SCAN", "starting_structure": "a measured one from the Crystallography Open Database"}, "values": {"r²SCAN_gap_without_the_coupling_eV": 2.53, "r²SCAN_gap_with_the_coupling_eV": 2.24, "valence_top_at": "near k = (0.04, 0, −0.38)", "conduction_bottom_at": "near k = (0, 0.12, 0.5)", "valence_spin_splitting_meV": 0, "valence_spin_splitting_coefficient_α_eV_Å": 0, "conduction_spin_splitting_meV": 0, "conduction_spin_splitting_coefficient_α_eV_Å": 0}, "ground_state": {"method": "r²SCAN", "program": "dft", "energy_above_hull_meV_per_atom": 0, "magnetic_order": "none"}, "notes_on_the_results": {"notes": ["Without the coupling, the conduction edge at Γ has three levels within 28 meV. With it, the second pair of levels there lies 1.3 meV higher than the first, and the third 56 meV higher. The closest fit to one threefold level has a split-off energy of 51 meV, with the reverse of the coupling's sign in p orbitals. That doesn't count as a value, since they may be unrelated f levels of U.", "Without the coupling, the valence edge isn't a threefold level that lies clear of the other bands, so it gets no split-off energy.", "The remaining notes are on the crystal's structure and ground state.", "The ground state's band edges weren't searched for again with spin–orbit coupling, so its gap with that may be too wide."]}, "run_times": {"this_property": ["r²SCAN+SOC single point with band energies (40 atoms, 24 k-points, with a search for the band edges over many further k-points): 49 s on 16 vCPUs (AMD EPYC)."]}}